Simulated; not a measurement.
{"formula": "LaCuOTe", "space_group": "P4/nmm", "property": "relaxed structure and ground state", "method": {"name": "revPBE+D3", "program": "dft", "in_general": "The crystal is relaxed with density functional theory in a plane-wave PAW code, using revPBE+D3, with spin. That is revPBE, a GGA functional, with the D3(BJ) correction for dispersion forces. DFT starts from a learned potential's guess (PET-MAD or PET-OMat) where that lies near the starting structure, and from the starting structure too where the guess goes far. A few collinear magnetic orders are tried wherever a moment survives, and the relaxation keeps the starting symmetry unless such an order lowers it. All this is at 0 K, for perfectly ordered crystals, without zero-point energy, spin–orbit coupling or a Hubbard U.", "caveats": ["Spin–orbit coupling, which is left out, may narrow this gap. In our tests on 257 tellurides, pooled over methods from PBE and r²SCAN to hybrids and G₀W₀, it took 0.2 eV off the gap in the median, and up to 0.6."]}, "values": {"volume_Å3_per_atom": 19.44, "density_g_per_cm3": 7.39, "formation_energy_eV_per_atom": -1.859, "band_gap_eV": 1.11, "least_direct_gap_eV": 1.11, "magnetic_order": "none"}, "structure": {"origin_choice": 2, "cell": {"a": 4.135, "c": 9.095}, "sites": [["La", "2c", 0.25, 0.25, 0.3687], ["Cu", "2a", 0.75, 0.25, 0], ["O", "2b", 0.75, 0.25, 0.5], ["Te", "2c", 0.25, 0.25, 0.8224]], "relaxed_in": "revPBE+D3", "starting_structure": "a calculated one from the Materials Project", "before_relaxation": {"space_group": "P4/nmm", "origin_choice": 2, "cell": {"a": 4.183, "c": 9.385}, "sites": [["La", "2c", 0.25, 0.25, 0.3737], ["Cu", "2a", 0.75, 0.25, 0], ["O", "2b", 0.75, 0.25, 0.5], ["Te", "2c", 0.25, 0.25, 0.8244]]}}, "notes_on_the_results": {"notes": ["Relaxed LaCuOTe: space group P4/nmm, 8 atoms in the primitive cell, 19.44 Å³ per atom, 7.39 g/cm³", "Neighbours: La has 4 O at 2.39 Å and 4 Te at 3.40 Å [LaO₄Te₄ square antiprism; 1 more Te at 4.13 Å]. Cu has 4 Te at 2.62 Å and 4 Cu at 2.92 Å [CuTe₄ tetrahedron, angles 104 to 112°]. O has 4 La at 2.39 Å. Te has 4 Cu at 2.62 Å and 4 La at 3.40 Å. The shortest La–La distance is 3.78 Å and La–Cu 3.94 Å.", "Formation energy: −1.859 eV per atom, from double hcp La (space group P6_3/mmc), fcc Cu (space group Fm-3m), O₂ molecules and trigonal Te (space group P3_121).", "Magnetism: no moments survive from a start with parallel spins.", "Band gap (revPBE+D3): 1.11 eV, direct, at Γ. Spin–orbit coupling, which is left out, may narrow this gap. In our tests on 257 tellurides, pooled over methods from PBE and r²SCAN to hybrids and G₀W₀, it took 0.2 eV off the gap in the median, and up to 0.6."]}, "run_times": {"this_calculation": ["revPBE+D3 single point, 2 runs (8 atoms): 6 s (256 k-points) and 7 s (64 k-points, spin-polarised) on 4 vCPUs (AMD EPYC).", "revPBE+D3 relaxation (8 atoms, 64 k-points, 6 steps): 7 s on 4 vCPUs (AMD EPYC).", "revPBE+D3 single point with band energies, 2 runs (8 atoms, 64 k-points): 4 s (bands at 3 k-points) and 7 s (bands at 63 k-points) on 4 vCPUs (AMD EPYC).", "s-dftd3, D3 dispersion energies at several volumes (8 atoms): 1 s on 4 vCPUs (Intel Xeon).", "Together these used 2.1 vCPU-minutes."]}}